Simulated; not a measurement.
{"formula": "V2Co2GaSb", "space_group": "I-42d", "property": "band gap", "method": {"name": "HSE06, without phonons or spin–orbit coupling, but for the values that name the coupling", "program": "dft", "known_error": "In our tests on eight compounds of Cr, Fe, Co or Ni without moments, HSE06's gap was always wider than the measured one, by 0.5 to 2.3 eV, about as much as it lay above plain r²SCAN's."}, "notes": ["The change that spin–orbit coupling makes to the gap is from HSE06 made self-consistent with it.", "The remaining notes are on the crystal's structure and ground state.", "r²SCAN puts the magnetic metals Cr, Fe and Co too low in energy beside many of their compounds, so one that has been made can seem unstable, most of all where that element is among its competing phases."], "structure": {"cell": {"a": 5.632, "c": 11.236}, "sites": [["V", "8c", 0, 0, 0.2418], ["Co", "8d", 0.2421, 0.25, 0.125], ["Ga", "4a", 0, 0, 0], ["Sb", "4b", 0, 0, 0.5]], "relaxed_in": "r²SCAN", "starting_structure": "a calculated one from the Open Quantum Materials Database"}, "values": {"band_gap_eV": 1.36, "gap_type": "direct", "valence_top_at": "Γ", "conduction_bottom_at": "Γ", "least_direct_gap_eV": 1.36, "band_gap_with_spin_orbit_eV": 1.33, "least_direct_gap_with_spin_orbit_eV": 1.33}, "ground_state": {"method": "r²SCAN", "program": "dft", "energy_above_hull_meV_per_atom": 82, "band_gap_eV": 0.75, "band_gap_with_spin_orbit_eV": 0.72, "magnetic_order": "none"}, "run_times": {"this_property": ["HSE06 single point with band energies (12 atoms, 75 k-points, bands at 6 k-points): 55 s on 16 vCPUs (AMD EPYC).", "HSE06 single point (12 atoms, 3×3×3 k-mesh): 12 s on 16 vCPUs (AMD EPYC).", "HSE06+SOC single point (12 atoms, 3×3×3 k-mesh): 90 s on 16 vCPUs (AMD EPYC).", "Together these used 42 vCPU-minutes."]}}